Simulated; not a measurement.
{"formula": "Ca3AuAl3Sn2", "space_group": "P-62m", "property": "electric field gradients and quadrupole couplings", "method": {"name": "r²SCAN", "program": "dft", "known_error": "These runs use's own PAW data, which differ from the ground state's."}, "notes": ["The gradients are for atoms at rest. Vzz is the tensor's principal value of largest size. A coupling is the size of eQVzz/h, for the isotope's tabulated quadrupole moment Q (Stone, IAEA, INDC(NDS)-0833, 2021).", "Spin–orbit coupling is left out, which can move the gradients at and beside Au and Sn. In our tests it moved some heavy elements' by next to nothing, and Bi's in Bi₂Se₃ by over half."], "caution": "Some of these results are doubtful; see the notes after them.", "structure": {"cell": {"a": 7.298, "c": 4.494}, "sites": [["Ca", "3f", 0.4145, 0, 0], ["Au", "1a", 0, 0, 0], ["Al", "3g", 0.7744, 0, 0.5], ["Sn", "2d", "1/3", "2/3", 0.5]], "relaxed_in": "r²SCAN", "starting_structure": "a calculated one from the Alexandria database"}, "values": {"sites": {"Ca": {"Vzz_1e21_V_per_m2": -0.9, "asymmetry": 0.09, "isotope": "43Ca", "quadrupole_coupling_size_MHz": 0.887, "highest_NQR_line_MHz": 0.19}, "Au": {"Vzz_1e21_V_per_m2": -1.04, "asymmetry": 0.0, "Vzz_axis": "along c", "isotope": "197Au", "quadrupole_coupling_size_MHz": 13.7, "highest_NQR_line_MHz": 6.87}, "Al": {"Vzz_1e21_V_per_m2": -1.12, "asymmetry": 0.2, "isotope": "27Al", "quadrupole_coupling_size_MHz": 3.96, "highest_NQR_line_MHz": 1.18}, "Sn": {"Vzz_1e21_V_per_m2": -23.2, "asymmetry": 0.0}}}, "ground_state": {"method": "r²SCAN", "program": "dft", "energy_above_hull_meV_per_atom": 16, "magnetic_order": "none"}, "notes_on_the_results": {"notes": ["At Au, a coarser mesh of k-points changes the gradient by 13%.", "By Löwdin's projections in the DFT code, Au's d orbitals hold 9.53 electrons, and dxy + dx²−y² − (dxz + dyz)/2 − dz² is +0.09, with z along the axis of Vzz. These counts move charge from anions to cations, so they compare only between sites with like neighbours, and to about 0.03 electron. A positive imbalance makes Vzz more positive, but uneven p orbitals, which aren't counted, often outweigh it.", "The gradient at Au is less sure than the known error says. Those of linear gold(I) were 11 to 38% too small, and those of square-planar gold(III) up to 1.9 mm/s off, most of all where the measured one is near zero.", "At Ca, Al and Sn, a coarser mesh of k-points may change the gradient by up to a quarter, or by 0.04 × 10²¹ V/m² where it is small."]}, "run_times": {"this_property": ["r²SCAN single point with electric field gradients (9 atoms, 2,178 k-points): 76 s on 4 vCPUs (Intel Xeon).", "r²SCAN single point with electric field gradients on a coarser k-mesh as a check (9 atoms, 1,134 k-points): 45 s on 4 vCPUs (Intel Xeon).", "r²SCAN single point (9 atoms, 539 k-points): 22 s on 4 vCPUs (AMD EPYC).", "Together these used 9.5 vCPU-minutes."]}}